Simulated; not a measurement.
{"formula": "Pd9PtAu2", "space_group": "P4/mmm", "property": "band gap", "method": {"name": "HSE06, without phonons or spin–orbit coupling", "program": "dft", "known_error": "In our tests HSE06 closed several narrow gaps, of up to 0.3 eV, and an optical one of 0.75 eV. A zero can also be false where the real crystal has a lower symmetry."}, "notes": ["The remaining notes are on the crystal's structure and ground state.", "The magnetic orders were compared without spin–orbit coupling, which is strong on Pt, and can change which is lowest."], "caution": "The crystal's structure or ground state is in some doubt; see the notes after the results.", "structure": {"cell": {"a": 3.948, "c": 11.845}, "sites": [["Pd", "1a", 0, 0, 0], ["Pd", "2e", 0, 0.5, 0.5], ["Pd", "2g", 0, 0, 0.3317], ["Pd", "4i", 0, 0.5, 0.1629], ["Pt", "1c", 0.5, 0.5, 0], ["Au", "2h", 0.5, 0.5, 0.3316]], "relaxed_in": "r²SCAN", "starting_structure": "a calculated one from the Alexandria database"}, "values": {"band_gap_eV": 0.0}, "ground_state": {"method": "r²SCAN", "program": "dft", "energy_above_hull_meV_per_atom": 6, "band_gap_eV": 0.0, "band_gap_with_spin_orbit_eV": 0.0, "magnetic_order": "ferromagnetic"}, "notes_on_the_results": {"notes": ["Neither spin has a gap at the Fermi level in HSE06.", "The remaining notes are on the crystal's structure and ground state.", "DFT often gives a metal weak moments that the real one lacks, so this one's may not be real."]}, "run_times": {"this_property": ["HSE06 single point with band energies (12 atoms, 147 k-points, bands at 12 k-points, spin-polarised): 2.1 min on 16 vCPUs (AMD EPYC).", "HSE06 single point (12 atoms, 147 k-points, spin-polarised): 97 s on 16 vCPUs (AMD EPYC).", "Together these used 59 vCPU-minutes."]}}